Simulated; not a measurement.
{"title": "Dissociative adsorption, on bare Re(0001): H₂O dissociates at a bond to H", "sort": "dissociative adsorption", "process": "Steps of this sort occur in chemical vapour and atomic layer deposition. These molecules and this surface are one of many combinations that were calculated for comparison, and need not be a working process.", "equation": "H₂O → OH* + H*", "notation": "A star marks what is bound to the surface.", "surface": "bare Re(0001)", "molecules": ["H₂O, water"], "series": [{"series": "on several surfaces: H₂O dissociates at a bond to H", "what_changes": "the surface", "here": "bare Re(0001)"}, {"series": "on bare Re(0001): HY dissociates at a bond to H", "what_changes": "the molecule HY", "here": "H₂O"}], "method": {"slab": "The slab was cut from the bulk crystal, with 4 atomic layers. The lowest 2 are held at the bulk's places. The cell has r²SCAN+rVV10's own lattice constants. For this record DFT relaxed all but the 32 held atoms of the slab's 64 (Re₆₄), in a periodic cell of 11.01 by 11.01 Å at 120° (1.05 nm²) that is 22.5 Å high.", "dft": "Plane-wave PAW DFT in our DFT code, with a cutoff of 540 eV (around which the plane waves fade out), a 3×3 mesh of k-points centred on Γ, Gaussian smearing of 0.2 eV and a dipole correction. Each gas is one molecule in a box, at the same cutoff. Structures were converged on r²SCAN+rVV10's own forces, to 0.03 eV/Å unless a doubt says otherwise, by our optimiser, in which a learned potential only chooses the next point. Each energy is then a single point with a search for lower electronic states, magnetic ones included. The values in rev-vdW-DF2 and RPBE are such single points on r²SCAN+rVV10's structures, and not those methods' own minima or saddles. RPBE has no dispersion term, so can put a state that dispersion binds, as it does a large adsorbed molecule, far too high.", "search": "Paths were searched with the potential PET-MAD (PET-MAD-S 1.6, learned from r²SCAN without spin), with D3(BJ) added. From 2 choices of reacting atoms it relaxed 210 poses with the bonds half made, tried to climb from 22 of them to saddles, and drove the bonds from 20 other starts, and found 42 paths, repeats included. The choices were of these sorts: over one Re atom; with the molecule's H brought to a Re atom bonded to nine Re, and its O to a Re atom bonded to nine Re. A second learned potential made 143 further searches for saddles and relaxed 200 poses of the adsorbed gas. The path that is given began as the second potential's proposal. 6 of the lowest paths were then tried in DFT. The record gives one that runs downhill from the gas if there is one, and otherwise the lowest, preferring those without side reactions. Each saddle has a negative curvature in DFT, and was followed down on both sides. A lower path, or another reaction altogether, may exist. Any barrier between the gas and the path's start wasn't searched for in DFT.", "zero_point_terms": "They are harmonic, from the vibrations of 5 atoms at and around the reacting bonds, with all the others held. Each is for r²SCAN+rVV10's own states, and needn't suit a method whose value is between others.", "warnings": "The optimiser's points go through the program's interface for dynamics, which can warn of a trajectory's energy whenever the search jumps to an unrelated structure. A real change of electronic state at a given structure shows against its single point, and is then listed as a doubt."}, "known_errors": ["This sort of step missed our check against measurements. Against 10 barriers from the gas to the dissociation of H₂, CH₄ and NH₃ on elemental metals, derived from experiments, r²SCAN+rVV10 was off by 0.34 eV on average (55% of their mean size), and too low in 9. Of 24 differences over 0.3 eV between those cases, r²SCAN+rVV10 had the right sign in 24, and was off by 0.26 eV (35%) on average. Most of the references are for a rigid face, where ours relaxes. That of H₂ on Ru is on the way in from the gas, where ours is a later saddle. No precursor was checked.", "In 97 random steps of this kind, searched with one potential, a second search with twice the tries found a path more than 0.1 eV lower, or one with no barrier, in 16, where barriers averaged 0.9 eV. Three slower ones hadn't ended, and neither search can find a mechanism that wasn't among its routes.", "On our structures, mostly of non-metals, VASP's single points repeated 133 of r²SCAN+rVV10's barriers to 0.008 eV on average (1% of their mean size), and 159 reaction energies to 0.012 eV (1%). A finer k-mesh moved such values by under 0.01 eV on average (under 1%), and by 0.17 eV at most.", "Energies are electronic ones, extrapolated to no smearing, with no zero-point, thermal or entropy terms and no spin–orbit coupling. They hold for this slab and coverage, and the slab's size wasn't varied for this case."], "reacting_bonds": {"site_and_mechanism": "with the molecule's H brought to a Re atom bonded to nine Re, and its O to a Re atom bonded to nine Re", "bonds_to_break": ["H66–O65"], "pairs_that_the_search_drew_together": ["H66–Re53", "O65–Re49"]}, "outcome": "One saddle was found on the path.", "values": [{"quantity": "barrier", "definition": "The energy of the saddle less that of the path's start.", "eV": {"r²SCAN+rVV10": 0.78, "rev-vdW-DF2": 0.73, "RPBE": 0.79}, "agreement": "The slab's 2 methods with dispersion span 0.05 eV, or 6% of r²SCAN+rVV10's value.", "zero_point_term_to_add_eV": {"r²SCAN+rVV10": -0.19}}, {"quantity": "saddle's energy from the gas", "definition": "The energy of the saddle less that of the reactants apart. It's negative where the saddle lies below the gas's level.", "eV": {"r²SCAN+rVV10": 0.07, "rev-vdW-DF2": 0.16, "RPBE": 0.62}, "agreement": "The slab's 2 methods with dispersion agree on the sign, and span 0.09 eV. RPBE, without dispersion, has the same sign as r²SCAN+rVV10.", "zero_point_term_to_add_eV": {"r²SCAN+rVV10": -0.11}}, {"quantity": "reverse barrier", "definition": "The energy of the saddle less that of the path's end.", "eV": {"r²SCAN+rVV10": 1.86, "rev-vdW-DF2": 1.59, "RPBE": 1.35}, "agreement": "The slab's 2 methods with dispersion span 0.27 eV, or 15% of r²SCAN+rVV10's value.", "zero_point_term_to_add_eV": {"r²SCAN+rVV10": -0.09}}, {"quantity": "adsorption energy", "definition": "The energy of the path's start less that of the reactants apart. It's negative where the gas binds, before it reacts. Only places near the reacting sites were searched.", "eV": {"r²SCAN+rVV10": -0.71, "rev-vdW-DF2": -0.58, "RPBE": -0.17}, "agreement": "The slab's 2 methods with dispersion agree on the sign, and span 0.13 eV, or 18% of r²SCAN+rVV10's value. RPBE, without dispersion, has the same sign as r²SCAN+rVV10.", "zero_point_term_to_add_eV": {"r²SCAN+rVV10": 0.08}}, {"quantity": "reaction energy", "definition": "The energy of the path's end less that of the reactants apart. It's negative where the step releases energy. The product is the minimum in which this path ends, and may not be the lowest.", "eV": {"r²SCAN+rVV10": -1.79, "rev-vdW-DF2": -1.43, "RPBE": -0.73}, "agreement": "The slab's 2 methods with dispersion agree on the sign, and span 0.36 eV, or 20% of r²SCAN+rVV10's value. RPBE, without dispersion, has the same sign as r²SCAN+rVV10.", "zero_point_term_to_add_eV": {"r²SCAN+rVV10": -0.02}}], "rate_constants": {"about": "log₁₀ of rates in s⁻¹ over one saddle at one site, by harmonic transition-state theory. Each takes its method's energies, and r²SCAN+rVV10's quantum vibrations of the atoms that the zero-point terms cover, with those under 50 cm⁻¹ raised to that. The spread is that of the methods with dispersion. It isn't the whole error, since tunnelling, other paths, anharmonic motion and the other atoms' entropy are left out. None is given where a barrier is too low for the theory, or from a molecule that the method binds by under 3kT. They haven't been checked against measurements, and aren't rates of growth or etching.", "tables": [{"of": "From the gas over the saddle. It's for a free site and an ideal gas at 1 Torr, and holds while adsorbed molecules mostly desorb again. None is given where they would mostly fill the site.", "rates": [{"celsius": 100, "log10_per_second": {"r²SCAN+rVV10": 3.2, "rev-vdW-DF2": 2.0, "RPBE": -4.3}, "spread_in_decades": 1.2}, {"celsius": 200, "log10_per_second": {"r²SCAN+rVV10": 3.1, "rev-vdW-DF2": 2.1, "RPBE": -2.9}, "spread_in_decades": 1.0}, {"celsius": 300, "log10_per_second": {"r²SCAN+rVV10": 3.0, "rev-vdW-DF2": 2.2, "RPBE": -1.9}, "spread_in_decades": 0.8}, {"celsius": 400, "log10_per_second": {"r²SCAN+rVV10": 3.0, "rev-vdW-DF2": 2.3, "RPBE": -1.2}, "spread_in_decades": 0.7}]}, {"of": "From the path's start over the saddle. The molecule can desorb instead, so this doesn't rank gases by how readily they react.", "rates": [{"celsius": 100, "log10_per_second": {"r²SCAN+rVV10": 4.3, "rev-vdW-DF2": 4.9, "RPBE": null}, "spread_in_decades": 0.6}, {"celsius": 200, "log10_per_second": {"r²SCAN+rVV10": 6.0, "rev-vdW-DF2": 6.4, "RPBE": null}, "spread_in_decades": 0.4}, {"celsius": 300, "log10_per_second": {"r²SCAN+rVV10": 7.1, "rev-vdW-DF2": 7.4, "RPBE": null}, "spread_in_decades": 0.3}, {"celsius": 400, "log10_per_second": {"r²SCAN+rVV10": 7.8, "rev-vdW-DF2": 8.2, "RPBE": null}, "spread_in_decades": 0.4}]}, {"of": "Backwards from the path's end over the saddle.", "rates": [{"celsius": 100, "log10_per_second": {"r²SCAN+rVV10": -10.4, "rev-vdW-DF2": -6.8, "RPBE": -3.6}, "spread_in_decades": 3.6}, {"celsius": 200, "log10_per_second": {"r²SCAN+rVV10": -5.3, "rev-vdW-DF2": -2.4, "RPBE": 0.1}, "spread_in_decades": 2.9}, {"celsius": 300, "log10_per_second": {"r²SCAN+rVV10": -1.9, "rev-vdW-DF2": 0.5, "RPBE": 2.6}, "spread_in_decades": 2.4}, {"celsius": 400, "log10_per_second": {"r²SCAN+rVV10": 0.5, "rev-vdW-DF2": 2.5, "RPBE": 4.3}, "spread_in_decades": 2.0}]}]}, "notes": ["A separate search over sites and conformers found no product of this equation alone that lies more than 0.05 eV below this path's."], "states": {"about": "All of these are r²SCAN+rVV10's, unless a key names another method. An atom's number is its place in the cell, and a bonded neighbour is any atom within about 1.3 times the sum of the covalent radii, which at a saddle can be a mere contact. Energies count from the surface before the step, with any arriving gas far away. An imaginary wavenumber is from DFT's curvature along a direction that the optimiser's model gave, so its size is a lower limit. Stiff vibrations are the harmonic ones above 1300 cm⁻¹, of the atoms around the reacting bonds alone. Where a molecule has no bound empty level, its LUMO is a state of its box. A d band's centre is taken from 10 eV below the Fermi level to 5 eV above. The dipole is the whole cell's, and is positive where its positive end is on top.", "in_order": [{"state": "the surface before the step", "is": "a minimum", "bonded_neighbours_Å": {"Re49": "9 Re at 2.62 to 2.75", "Re53": "9 Re at 2.62 to 2.75"}, "bader_charges_e": {"Re49": -0.08, "Re53": -0.08}, "work_function_eV": 5.12, "d_band_centres_from_the_fermi_level_eV": {"Re49": -0.62, "Re53": -0.62}, "dipole_e_Å": 0.11}, {"state": "the arriving gas", "is": "a molecule of H₂O", "lengths_Å": {"H66–O65": 0.96}, "stiff_vibrations_per_cm": [1642, 3811, 3913], "bonded_neighbours_Å": {"O65": "H66 0.96, H67 0.96", "H66": "O65 0.96"}, "bader_charges_e": {"O65": -1.13, "H66": 0.57}, "homo_lumo_gap_eV": {"r²SCAN+rVV10": 7.22}}, {"state": "the path's start", "is": "a minimum", "energy_eV": -0.71, "lengths_Å": {"H66–O65": 0.97, "H66–Re53": 3.31, "O65–Re49": 2.33}, "stiff_vibrations_per_cm": [1591, 3666, 3765], "bonded_neighbours_Å": {"Re49": "O65 2.33, 9 Re at 2.66 to 2.77", "Re53": "9 Re at 2.61 to 2.77", "O65": "H67 0.97, H66 0.97, Re49 2.33", "H66": "O65 0.97"}, "bader_charges_e": {"Re49": 0.11, "Re53": -0.11, "O65": -1.18, "H66": 0.6, "sum over the atoms from the gas": 0.02}, "work_function_eV": 4.6, "dipole_e_Å": 0.41}, {"state": "the saddle", "is": "a saddle", "energy_eV": 0.07, "lengths_Å": {"H66–O65": 1.38, "H66–Re53": 2.15, "O65–Re49": 2.15}, "imaginary_wavenumber_per_cm": 1292, "stiff_vibrations_per_cm": [3731], "bonded_neighbours_Å": {"Re49": "H66 2.00, O65 2.15, 9 Re at 2.67 to 2.82", "Re53": "9 Re at 2.60 to 2.82", "O65": "H67 0.97, Re49 2.15", "H66": "Re49 2.00"}, "bader_charges_e": {"Re49": 0.28, "Re53": -0.01, "O65": -1.09, "H66": 0.05, "sum over the atoms from the gas": -0.48}, "work_function_eV": 5.07, "dipole_e_Å": 0.14}, {"state": "the path's end", "is": "a minimum", "energy_eV": -1.79, "lengths_Å": {"H66–O65": 2.85, "H66–Re53": 1.95, "O65–Re49": 2.16}, "stiff_vibrations_per_cm": [3793], "bonded_neighbours_Å": {"Re49": "H66 1.93, O65 2.16, 9 Re at 2.64 to 2.89", "Re53": "H66 1.95, 9 Re at 2.60 to 2.86", "O65": "H67 0.96, Re64 2.14, Re52 2.16, Re49 2.16", "H66": "Re49 1.93, Re54 1.93, Re53 1.95"}, "bader_charges_e": {"Re49": 0.24, "Re53": 0.03, "O65": -1.23, "H66": -0.39, "sum over the atoms from the gas": -0.98}, "work_function_eV": 4.58, "dipole_e_Å": 0.42, "other_bonds_since_the_reactants": "Re49–H66, Re52–O65, Re54–H66 and Re64–O65 formed"}]}, "structures": {"about": "Positions in Å of the reacting groups and the atoms that hold them, with the vacuum along +z. The slab is periodic in its plane, so two bonded atoms may be printed a cell apart. The minima and saddles are r²SCAN+rVV10's.", "the path's start": "Re49 1.38 0.79 12.67; Re52 2.76 -1.60 12.60; Re53 4.15 0.80 12.60; Re54 2.76 3.19 12.60; Re64 -0.01 -1.60 12.60; O65 1.38 0.80 15.00; H66 2.21 1.25 15.25; H67 0.67 1.40 15.25", "the saddle": "Re49 1.35 0.78 12.68; Re52 2.76 -1.60 12.59; Re53 4.17 0.81 12.62; Re54 2.78 3.20 12.62; Re64 0.00 -1.59 12.59; O65 1.77 0.92 14.79; H66 2.68 1.56 13.97; H67 1.24 1.61 15.21", "the path's end": "Re49 1.34 0.85 12.67; Re52 2.81 -1.63 12.66; Re53 4.19 0.80 12.63; Re54 2.75 3.21 12.61; Re64 -0.06 -1.63 12.64; O65 1.36 -0.83 14.03; H66 2.78 1.62 13.69; H67 1.34 -0.84 14.99"}, "run_times": ["search for the step's paths with the learned potential PET-MAD and D3(BJ) (67 atoms): 736 s on 16 vCPUs (AMD EPYC).", "first guesses at the step's saddles with the learned potential PET-MAD and D3(BJ) (67 atoms): 166 s on 16 vCPUs (AMD EPYC).", "searches for saddles and their ends with a learned potential, and not DFT, 3 runs (67 atoms): 3 to 88 s each on one shared H100.", "turning groups about their bonds, with no energies: 2 s on 4 vCPUs (AMD EPYC).", "relaxations with a learned potential, and not DFT, 2 runs (67 atoms): 13 to 34 s each on one shared H100.", "checks of the proposed structures with the learned potential PET-MAD and D3(BJ), 2 runs (67 atoms): 15 to 80 s each on 8 vCPUs (AMD EPYC, Intel Xeon).", "r²SCAN+rVV10 relaxation in our DFT code, with the learned potential PET-MAD choosing the steps, 6 runs (64 to 67 atoms): 94 to 480 s each on 16 vCPUs (AMD EPYC, Intel Xeon).", "r²SCAN+rVV10 single point in our DFT code, with a search for lower electronic states, 9 runs (64 to 67 atoms): 406 to 1,951 s each on 16 vCPUs (AMD EPYC, AMD EPYC 9755, Intel Xeon, Intel Xeon 6975P-C).", "r²SCAN+rVV10 relaxation of a molecule in our DFT code, with the learned potential PET-MAD choosing the steps (3 atoms): 12 s on 8 vCPUs (AMD EPYC).", "r²SCAN+rVV10 single point of a molecule in our DFT code, with a search for lower electronic states (3 atoms): 15 s on 8 vCPUs (AMD EPYC).", "r²SCAN+rVV10 search for saddles and their ends in our DFT code, with the learned potential PET-MAD choosing the steps (67 atoms): 2,368 s on 16 vCPUs (AMD EPYC).", "search for the lowest product with the learned potential PET-MAD and D3(BJ) (67 atoms): 177 s on 16 vCPUs (Intel Xeon).", "rev-vdW-DF2 single point of a molecule in our DFT code, with a search for lower electronic states (3 atoms): 11 s on 8 vCPUs (AMD EPYC).", "RPBE single point of a molecule in our DFT code, with a search for lower electronic states (3 atoms): 6 s on 8 vCPUs (AMD EPYC).", "rev-vdW-DF2 single point in our DFT code, with a search for lower electronic states (64 atoms): 552 s on 16 vCPUs (Intel Xeon).", "RPBE single point in our DFT code, with a search for lower electronic states (64 atoms): 524 s on 16 vCPUs (Intel Xeon).", "rev-vdW-DF2 single points on 3 structures in our DFT code, with a search for lower electronic states (67 atoms): 2,057 s on 16 vCPUs (Intel Xeon).", "RPBE single points on 3 structures in our DFT code, with a search for lower electronic states (67 atoms): 817 s on 16 vCPUs (AMD EPYC).", "r²SCAN+rVV10 force constants by finite differences in our DFT code, 4 runs (64 to 67 atoms): 307 to 1,833 s each on 16 vCPUs (AMD EPYC, Intel Xeon).", "r²SCAN+rVV10 force constants by finite differences in our DFT code (3 atoms): 35 s on 8 vCPUs (AMD EPYC)."]}